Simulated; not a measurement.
{"formula": "BiWO4F", "space_group": "C2/m", "property": "band gap", "method": {"name": "HSE06, without phonons or spin–orbit coupling, but for the values that name the coupling", "program": "dft"}, "notes": ["HSE06's band edges were sought on its k-mesh, at points where the ground state's bands lie at or near their edges, and where its own levels pointed to a narrower gap. So a place that symmetry doesn't fix is usually taken from those bands, and is only rough.", "The change that spin–orbit coupling makes to the gap is from HSE06 made self-consistent with it.", "Coordinates of k are in the reciprocal axes of the conventional cell."], "values": {"band_gap_eV": 5.38, "gap_type": "indirect", "valence_top_at": "near k = (0.67, 0, 0.2)", "conduction_bottom_at": "zone-boundary point k = (1, 0, −0.5)", "least_direct_gap_eV": 5.51, "least_direct_gap_at": "near k = (0.85, 0, −0.69)", "band_gap_with_spin_orbit_eV": 4.77, "least_direct_gap_with_spin_orbit_eV": 4.88}, "structure": {"cell": {"a": 9.812, "b": 7.468, "c": 7.184, "beta": 107.96}, "sites": [["Bi", "4i", 0.2009, 0, 0.1318], ["W", "4i", 0.3493, 0, 0.7108], ["O", "4i", 0.25, 0, 0.4574], ["O", "4i", 0.4665, 0, 0.2572], ["O", "8j", 0.1946, 0.3103, 0.1673], ["F", "4i", 0.0105, 0, 0.8266]], "relaxed_in": "r²SCAN", "starting_structure": "a calculated one from the Alexandria database"}, "ground_state": {"method": "r²SCAN", "program": "dft", "energy_above_hull_meV_per_atom": 41, "band_gap_eV": 4.53, "band_gap_with_spin_orbit_eV": 3.96, "magnetic_order": "none"}, "notes_on_the_results": {"on_the_method": {"known_error": "In our tests on 35 oxides of early transition metals to which it gave over 4 eV, HSE06's gap was always wider than the measured one, mostly an edge of absorption, by 1.0 eV on average."}}, "run_times": {"this_property": ["HSE06 single point with band energies, 2 runs (14 atoms): 12 s (18 k-points, bands at 4 k-points) and 16 s (3×3×3 k-mesh, bands at 8 k-points) on 16 vCPUs (AMD EPYC).", "HSE06+SOC single point with band energies (14 atoms, 18 k-points, bands at 4 k-points): 79 s on 16 vCPUs (AMD EPYC).", "Together these used 29 vCPU-minutes."]}}